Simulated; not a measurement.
{"formula": "Ba2CrN3", "space_group": "P-1", "property": "lattice thermal conductivity", "of": {"temperature_K": 600}, "method": {"name": "the phonons' Boltzmann equation with three-phonon, four-phonon and isotope scattering, and wave-like tunnelling between branches, on forces from r²SCAN", "program": "The DFT code, phono3py 4.13 and FourPhonon 1.3, with our own scripts for the force constants", "known_error": "In our test of r²SCAN near 300 K on 7 crystals with such strongly damped phonons, it was typically a factor of 1.4 from the measured value, and mostly too low."}, "notes": ["The crystal is taken as perfectly ordered, and any mixing of its elements on one kind of site, as in a solid solution, would usually lower the conductivity, and greatly if their masses differ widely.", "The conductivity is a mean over directions, for the perfect lattice as it is at 0 K, whether or not that survives to this temperature.", "The force constants were fitted to the forces in 142 randomly displaced supercells, with Born charges found by perturbation theory with r²SCAN.", "The strongest bonds set the cubic forces' share, which says little of a loosely held atom.", "The carriers' medians are weighted by the heat that each mode carries, and that of the free path needn't be the product of the other two. These medians follow whichever modes still carry the heat, so more scattering can raise them.", "Branches are counted from the lowest at each wavevector.", "The phonons' mesh has 729 wavevectors, and a listed mode's share of the heat is that of all its equivalent wavevectors together. The modes nearest Γ also stand for the longer waves that the mesh misses, so their shares, and those of the lowest frequencies, depend on the mesh.", "Tunnelling between branches is in the conductivity, and is left out of the shares of the heat and of the medians.", "An element's sites are numbered in the order in which the structure lists them.", "Wavevectors q are in the reciprocal axes of the conventional cell."], "caution": "Some of these results are doubtful; see the notes after them.", "values": {"conductivity_W_per_m_K": 1.6, "conductivity_by_axis_W_per_m_K": {"a": 1.3, "b": 1.6, "c": 1.7}, "principal_conductivities_W_per_m_K": [1.3, 1.7, 1.9], "isotopically_pure_conductivity_W_per_m_K": 1.6, "conductivity_in_100_nm_grains_W_per_m_K": 1.3, "conductivity_by_axis_within_one_100_nm_grain_W_per_m_K": {"a": 1.1, "b": 1.3, "c": 1.4}, "frequency_below_which_heat_is_carried_in_100_nm_grains_cm-1": {"50%": 52, "90%": 401}, "percent_of_heat_by_the_lowest_three_branches_in_100_nm_grains": 67, "lattice_thermal_diffusivity_mm2_per_s": 0.76, "isochoric_heat_capacity_MJ_per_m3_K": 2.15, "heat_carriers": {"median_free_path_nm": 19, "median_speed_km_per_s": 2.5, "median_lifetime_ps": 6.4, "percent_of_heat_capacity_that_carries_half_the_heat": 0.56}, "frequency_below_which_heat_is_carried_cm-1": {"50%": 42, "90%": 215}, "percent_of_heat_by_frequency_cm-1": {"0 to 100": 81, "100 to 200": 8, "200 to 300": 2, "300 to 400": 1, "400 to 500": 2, "500 to 600": 0, "600 to 700": 0, "700 to 800": 3, "over 800": 3}, "percent_of_heat_by_branch": {"1": 23, "2": 25, "3": 25, "4": 2, "5": 2, "6": 2, "7 to 36": 21}, "modes_that_carry_the_most_heat": [{"branch": 3, "at": "q = (0, 0, 1/9)", "equivalent_wavevectors": 2, "frequency_cm-1": 30, "speed_km_per_s": 5.2, "lifetime_ps": 17, "percent_of_heat": 2.7}, {"branch": 3, "at": "q = (0, 1/9, 0)", "equivalent_wavevectors": 2, "frequency_cm-1": 34, "speed_km_per_s": 5.0, "lifetime_ps": 13, "percent_of_heat": 2.4}, {"branch": 3, "at": "q = (1/9, 0, 0)", "equivalent_wavevectors": 2, "frequency_cm-1": 32, "speed_km_per_s": 4.3, "lifetime_ps": 17, "percent_of_heat": 2.3}, {"branch": 2, "at": "q = (1/9, 0, 0)", "equivalent_wavevectors": 2, "frequency_cm-1": 20, "speed_km_per_s": 2.8, "lifetime_ps": 34, "percent_of_heat": 2.0}, {"branch": 3, "at": "q = (1/9, 0, 1/9)", "equivalent_wavevectors": 2, "frequency_cm-1": 35, "speed_km_per_s": 4.4, "lifetime_ps": 14, "percent_of_heat": 1.8}, {"branch": 2, "at": "q = (0, 0, 1/9)", "equivalent_wavevectors": 2, "frequency_cm-1": 15, "speed_km_per_s": 2.9, "lifetime_ps": 34, "percent_of_heat": 1.7}, {"branch": 3, "at": "q = (1/9, 1/9, 0)", "equivalent_wavevectors": 2, "frequency_cm-1": 35, "speed_km_per_s": 4.3, "lifetime_ps": 13, "percent_of_heat": 1.7}, {"branch": 3, "at": "q = (1/9, 1/9, 1/9)", "equivalent_wavevectors": 2, "frequency_cm-1": 34, "speed_km_per_s": 4.4, "lifetime_ps": 12, "percent_of_heat": 1.6}], "heat_capacity_weighted_anharmonic_linewidth_percent_of_frequency": 4.4, "cubic_forces_at_classical_thermal_displacements_percent_of_harmonic": 21, "four_phonon_percent_of_heat_carrying_phonons_scattering": 14, "tunnelling_percent_of_conductivity": 15}, "structure": {"cell": {"a": 5.988, "b": 6.256, "c": 7.027, "alpha": 72.79, "beta": 67.5, "gamma": 63.74}, "sites": [["Ba", "2i", 0.0834, 0.1829, 0.1681], ["Ba", "2i", 0.34, 0.5591, 0.3065], ["Cr", "2i", 0.3671, 0.056, 0.6759], ["N", "2i", 0.1422, 0.3383, 0.732], ["N", "2i", 0.3169, 0.9221, 0.4968], ["N", "2i", 0.4046, 0.8493, 0.8932]], "relaxed_in": "r²SCAN", "starting_structure": "a guess, made by putting other elements into another crystal's structure, and relaxing or resizing it with learned potentials"}, "ground_state": {"method": "r²SCAN", "program": "dft", "energy_above_hull_meV_per_atom": 0, "magnetic_order": "none"}, "notes_on_the_results": {"notes": ["The direction of the lowest principal value lies 8° from a.", "The conductivity would be 16% higher without four-phonon scattering, and unchanged in the relaxation-time approximation.", "Our own correction for the longest sound waves, which phono3py's mesh samples poorly, gives 13% of the conductivity.", "The grains' walls are taken to scatter every phonon. The conductivity in grains includes 0.25 W/(m K) of tunnelling, which was calculated again with the walls' scattering added to the modes' widths. The values by axis within one grain include tunnelling.", "Tunnelling isn't calculated again for the mean values without four-phonon scattering and with one isotope of each element, but is held at 0.25 W/(m K).", "By the fitted force constants, the lowest optical mode at Γ is 76 cm⁻¹, with 96% of its kinetic energy on Ba (72% on Ba2 and 23% on Ba1); and the lowest mode of the waves that double the cell, at q = (1/2, 0, 1/2), is 39 cm⁻¹, with 88% of its kinetic energy on Ba (82% on Ba2) and 11% on N. Under 40 cm⁻¹ the fit can be off by tens of cm⁻¹, and can hide a weak instability. A mode can be low because its atoms are heavy, so these shares needn't show which atom is held most loosely.", "At 600 K its phonons are strongly damped. Heat then also shifts their frequencies, which is left out, and can change the value by a third or more.", "A separate calculation of its harmonic spectrum, by frozen waves, found no imaginary mode at its own wavevectors.", "The remaining notes are on the crystal's structure and ground state.", "Learned potentials relaxed some other structures of this formula and put them higher, and DFT didn't calculate them, so one may still be lower.", "At its size, the gap in r²SCAN is typically 20 to 40% too narrow, by our tests, and can be under half the real one."]}, "run_times": {"this_property": ["Drawing of randomly displaced supercells: 2 s on 4 vCPUs (AMD EPYC).", "r²SCAN single point, 114 runs: from 8 s (48 atoms, 2×2×2 k-mesh) to 41 s (60 atoms, 3×3×3 k-mesh) on 16 vCPUs (AMD EPYC), summing to 25 min.", "r²SCAN single point, 32 runs: from 16 s (36 atoms, 2×2×2 k-mesh) to 30 s (36 atoms, 12 k-points) on 4 vCPUs (AMD EPYC), summing to 13 min.", "r²SCAN DFPT permittivity and Born charges with their ground state (12 atoms, 210 k-points, further k-points of its own for the field's response): 51 s on 16 vCPUs (AMD EPYC).", "phono3py and FourPhonon, phonon Boltzmann transport with three-phonon scattering and randomly sampled four-phonon processes, after a fit of force constants to given forces (12 atoms, 729 three-phonon q-points): 9.1 min on 16 vCPUs (AMD EPYC).", "Together these used 10 vCPU-hours."]}}